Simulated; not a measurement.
{"formula": "Pd3B", "space_group": "Pnma", "property": "pair of antisites", "of": {"defect": "B and Pd on each other's sites", "charge": 0}, "method": {"name": "r²SCAN supercell, relaxed in a fixed cell", "program": "dft", "known_error": "It wasn't checked against measurement; in seven tests a larger cell changed it by up to 0.34 eV, and may change it by more where the two atoms aren't neighbours or leave their sites."}, "notes": ["Two nearby atoms of unlike elements, from among B and Pd, were exchanged in a supercell of 64 atoms that repeats every 9.7 Å, and all atoms were relaxed in the fixed cell.", "An element's sites are numbered in the order in which the structure lists them."], "values": {"energy_to_exchange_two_nearby_atoms_eV": 5.86}, "structure": {"cell": {"a": 5.483, "b": 7.629, "c": 4.862}, "sites": [["Pd", "4c", 0.0387, 0.25, 0.1587], ["Pd", "8d", 0.1791, 0.0718, 0.6762], ["B", "4c", 0.3886, 0.25, 0.9349]], "relaxed_in": "r²SCAN", "starting_structure": "a measured one from the Crystallography Open Database"}, "ground_state": {"method": "r²SCAN", "program": "dft", "energy_above_hull_meV_per_atom": 0, "magnetic_order": "none"}, "notes_on_the_results": {"notes": ["The cheapest pair that stays exchanged is B–Pd1 (3.00 Å), whose exchange takes 5.86 eV.", "The mean distance to the atoms that were nearest to each site goes from 2.17 to 2.51 Å with Pd on B's site (6 Pd) and from 2.17 to 1.75 Å with B on Pd1's site (2 B). The distances that shorten by 0.4 Å or more, to under 3.6 Å, are 1 B–Pd from 3.28 to 2.16 Å, 3 B–Pd from 2.94 to 2.25 Å, 1 B–B from 2.21 to 1.70 Å, 2 B–Pd from 2.75 to 2.34 Å, 2 B–Pd from 4.16 to 3.47 Å, 1 B–B from 4.11 to 3.28 Å and 1 more, which may include new bonds. Besides, 2 B move by 0.8 to 1.1 Å.", "A learned potential (PET-OMat) gave DFT its first guess. It also pushed the atoms around this pair to look for other minima, and the lowest that it reached in that way went back in DFT. B–Pd2 (2.16 Å), B–Pd2 (2.18 Å), B–Pd1 (2.21 Å), B–Pd1 (2.14 Å) and B–Pd2 (2.75 Å) don't count, since on relaxing one of the two atoms goes back to its own site."]}, "run_times": {"this_property": ["The learned potential PET-OMat, relaxations of a supercell with an antisite pair, 2 runs (64 atoms): 51 s (4 defect positions) and 58 s (2 defect positions) on 16 vCPUs (AMD EPYC).", "r²SCAN relaxation in a fixed cell, 8 runs (64 atoms, 3×3×3 k-mesh): from 83 s (4 steps) to 6.6 min (18 steps) on 16 vCPUs (AMD EPYC), summing to 33 min.", "r²SCAN single point, 16 runs: from 19 s (16 atoms, 768 k-points) to 3.2 min (64 atoms, 192 k-points) on 16 vCPUs (AMD EPYC), summing to 33 min.", "r²SCAN single point (16 atoms, 108 k-points): 11 s on 4 vCPUs (AMD EPYC).", "Together these used 18 vCPU-hours.", "Its runs, timed or not, include those on the perfect crystal."]}}